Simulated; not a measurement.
{"material": "amorphous SiO₂/largely crystalline HfO₂ with an oxide layer of 75% Yb and 25% Sr", "family": "dipole layers between amorphous silica and largely crystalline hafnia", "design": {"dopant": "Yb", "codopant": "Sr", "share": 25}, "added_cations_1e14_per_cm2": {"Sr": 1.81, "Yb": 5.44}, "method": "Learned potentials made this structure. NEP89 quenched the two films, and PET-MAD relaxed them, and then, with every mass set to 25 u, melted the middle of the stack at 5000 K, held it at 3200 K for 4.5 ps, cooled it to 1400 K in 9 ps and then to 100 K, and relaxed it. r²SCAN in VASP at 420 eV (PAW, Γ point, dipole correction) then relaxed it for up to 12 steps, towards 0.12 eV/Å. Atoms tagged 0 stayed where the potentials put them, and those tagged 2 moved as one body. A threshold shift is the vacuum step of a blank, which is the same stack with a layer of HfO₂, less this stack's. The learned potential is poor for open 4f shells, so it melted Lu in place of Yb, and only the DFT relaxation tells the two apart. There Yb is trivalent, with its 4f electrons held in the core, so their levels are left out of the gap. Our DFT code has no PAW file of Eu, Gd or Yb with 4f in the core, so VASP calculated these cells. The undoped ones are our DFT code's.", "check_against_measurements": "This method missed its check: for six elements, differences between mean shifts were 0.32 V off, where 0.25 was allowed and predicting no change gives 0.44. That supports a large change's direction, and not its size. The other quantities are unchecked. Measured with Sr alone, in other stacks: the most negative of five caps of unknown dose (Kirsch et al., Applied Physics Letters, 2008), whose shifts were 0.25 to 0.6 V in size (Sivasubramani et al., VLSI Symposium 2007). No measured shift was compared for Yb.", "limits": "There is no silicon channel, gate metal or fixed charge, and the layer was put at the interface by hand. The potentials have no explicit long-range electrostatics. PET-MAD's energies favour large dipoles more than r²SCAN's do, so it probably exaggerates differences between layers. The slab's free faces can set its gap. The melt's height is fixed by an assumed volume for each oxide, which the added thickness mostly repeats.", "note": "This is one small glass. Its step scatters from glass to glass by 0.6 to 1.2 V, depending on the layer, so only the mean of many is a prediction. A state's shares are of its weight inside VASP's PAW spheres, and another division would give other shares.", "zero_of_the_shifts": "The blank only adds HfO₂ to HfO₂, which should shift nothing, yet its vacuum step lies 0.26 ± 0.05 V from that of the stack with no layer, for an unknown cause. So the zero of these shifts is unsure by about that much, and those from the blank were mostly more negative than the measured ones.", "threshold_shift_of_all_cells_V": {"mean": -0.468, "standard_error": 0.078, "cells": 127, "mean_from_the_stack_with_no_layer": -0.205}, "r2SCAN": {"vacuum_step_hafnia_less_silica_eV": -0.81, "slab_gap_eV": 3.807, "highest_filled_state_shares": {"Si": 0.0, "O": 0.93, "Hf": 0.05, "Yb": 0.02, "Sr": 0.0}, "lowest_empty_state_shares": {"Si": 0.0, "O": 0.17, "Hf": 0.79, "Yb": 0.03, "Sr": 0.0}, "threshold_shift_V": -1.592, "largest_force_left_eV_per_angstrom": 0.221, "dopants": {"Sr": {"effective_coordination_number": 6.87, "oxygen_bond_angstrom": 2.637, "share_of_its_oxygens_on_Si": 0.6, "share_of_its_oxygens_on_Hf": 0.67}, "Yb": {"effective_coordination_number": 5.25, "oxygen_bond_angstrom": 2.216, "share_of_its_oxygens_on_Si": 0.62, "share_of_its_oxygens_on_Hf": 0.55}}, "Si_O_Si_bridges": 36, "oxygens_on_one_Si": 25, "O_O_bonds": 0}, "structure_from_the_learned_potentials": {"cell_angstrom": [10.5, 10.5, 29.0], "elements": "Si O O O O O Si Si Si O O Si O O O O Si O Si O O Si Si O O O Si O O Si O O Si Si O Si O Si O O Si Si Si O O O O O Si O O O O O O O O O Si O O O Si O Si O Si O O O Si O Hf Hf Hf O O O O O O O O O O O O Hf Hf Hf O O Hf Hf Hf O Hf Hf O Hf Hf O O O O O Hf O O O Hf Hf O Hf O O O Hf O Hf O O O O O O O O Hf O O O O O O Hf Hf Hf O Hf O O O O O O Yb O O Yb O Sr O Yb O Yb Yb O Yb O O Sr O", "tags": "1110001011101001010110000001010001111000110010010101001010110110100101012222112221122111111211222121212111221111211122122111122222122121222111221111111111111111111", "positions_angstrom": [[7.541, 8.607, 11.085], [0.874, 3.397, 11.884], [5.03, 0.726, 10.358], [1.648, 9.165, 5.614], [3.771, 7.743, 5.237], [7.476, 1.032, 5.878], [3.714, 7.165, 16.672], [8.667, 5.42, 8.291], [3.773, 5.238, 12.659], [7.74, 10.262, 11.422], [6.06, 2.719, 15.463], [5.131, 8.196, 6.024], [8.121, 7.573, 12.166], [7.151, 5.95, 8.171], [3.136, 3.356, 7.18], [8.434, 8.29, 9.794], [9.757, 3.975, 6.268], [3.65, 9.17, 12.378], [4.71, 3.02, 7.152], [0.953, 7.978, 12.639], [1.773, 4.271, 9.382], [0.182, 9.459, 6.23], [2.316, 7.725, 5.933], [6.136, 0.165, 7.9], [9.752, 8.157, 5.893], [8.655, 4.036, 7.457], [6.038, 0.501, 6.34], [4.384, 6.348, 15.489], [9.465, 2.635, 5.463], [1.762, 4.395, 10.99], [4.958, 1.707, 6.214], [1.26, 6.576, 5.514], [10.224, 6.617, 6.078], [1.024, 6.373, 13.046], [3.361, 4.292, 11.405], [6.971, 2.307, 14.2], [6.31, 9.649, 14.026], [5.891, 5.716, 7.182], [1.317, 1.88, 8.481], [0.708, 3.971, 6.985], [5.879, 1.263, 9.151], [3.112, 2.507, 16.723], [0.189, 0.71, 8.64], [9.818, 6.382, 7.65], [7.973, 1.109, 14.71], [0.458, 9.828, 7.806], [9.933, 0.17, 5.515], [8.596, 9.26, 15.592], [9.016, 1.282, 6.231], [1.077, 6.931, 14.782], [6.062, 6.858, 6.008], [10.004, 0.564, 10.123], [9.345, 1.273, 7.852], [4.539, 5.926, 8.073], [3.62, 7.744, 9.904], [2.402, 7.455, 7.543], [8.921, 5.254, 9.886], [9.585, 5.311, 5.34], [8.556, 1.062, 10.762], [6.083, 1.941, 12.904], [4.741, 8.423, 7.594], [1.276, 5.936, 11.328], [7.283, 10.094, 15.189], [5.104, 2.772, 8.696], [4.278, 8.06, 11.365], [5.697, 9.625, 5.517], [1.774, 3.389, 8.05], [7.379, 1.735, 9.763], [5.662, 4.224, 6.582], [4.3, 2.355, 17.87], [3.788, 7.325, 8.35], [5.856, 8.555, 11.107], [4.413, 4.554, 23.324], [7.913, 9.807, 23.342], [6.162, 1.89, 22.227], [7.913, 0.775, 21.949], [2.868, 7.214, 20.128], [6.246, 9.9, 19.541], [6.164, 8.512, 23.711], [4.414, 3.301, 21.739], [7.916, 8.556, 21.756], [2.38, 5.402, 13.544], [0.942, 0.736, 18.419], [6.16, 5.702, 23.756], [6.159, 0.456, 23.763], [4.903, 4.889, 18.67], [7.813, 4.838, 18.896], [4.307, 8.7, 19.615], [4.062, 3.466, 19.681], [5.861, 0.874, 18.151], [6.174, 7.31, 20.085], [4.413, 0.774, 21.942], [7.867, 8.646, 19.624], [0.958, 2.681, 19.31], [4.412, 9.808, 23.338], [0.912, 0.775, 21.942], [0.912, 4.556, 23.329], [9.808, 3.583, 13.183], [4.415, 8.554, 21.755], [1.837, 8.721, 14.374], [7.911, 4.554, 23.327], [9.81, 3.344, 18.23], [2.662, 0.458, 23.76], [6.498, 10.431, 16.568], [4.202, 10.115, 18.055], [7.579, 1.99, 17.896], [2.664, 7.144, 22.236], [9.659, 3.262, 23.702], [2.712, 1.969, 20.147], [1.748, 3.141, 17.344], [6.369, 6.123, 18.332], [0.536, 9.463, 19.795], [9.666, 8.514, 23.712], [8.05, 2.983, 19.533], [9.821, 7.636, 20.113], [1.009, 8.438, 18.116], [7.913, 6.03, 21.944], [9.662, 1.893, 22.231], [6.836, 5.36, 16.426], [9.664, 7.145, 22.237], [2.664, 5.703, 23.757], [2.518, 9.685, 19.695], [10.305, 3.618, 15.128], [9.689, 1.924, 20.205], [2.168, 4.391, 19.568], [2.664, 3.263, 23.694], [0.908, 3.302, 21.745], [9.664, 0.458, 23.763], [2.663, 1.891, 22.225], [7.912, 3.302, 21.742], [4.738, 7.54, 17.88], [9.662, 5.703, 23.757], [0.914, 6.027, 21.943], [9.241, 9.786, 18.71], [0.913, 8.553, 21.755], [2.318, 10.069, 17.414], [0.912, 9.809, 23.338], [6.163, 7.145, 22.235], [6.161, 3.26, 23.696], [5.322, 4.572, 15.344], [6.044, 2.272, 19.997], [0.816, 9.703, 15.666], [4.414, 6.027, 21.938], [2.663, 8.515, 23.709], [7.83, 3.668, 13.796], [2.797, 1.06, 16.122], [1.512, 4.955, 15.854], [7.866, 7.548, 17.974], [3.118, 8.547, 15.996], [1.322, 6.293, 19.062], [10.31, 5.952, 17.055], [9.578, 1.034, 16.767], [3.48, 3.722, 15.689], [9.692, 8.086, 16.91], [8.837, 2.246, 11.824], [8.841, 4.512, 16.783], [5.464, 0.01, 12.321], [10.071, 5.569, 13.059], [9.659, 6.951, 10.899], [4.298, 6.656, 12.145], [2.512, 6.251, 17.268], [6.641, 3.733, 11.329], [5.068, 4.593, 13.359]]}, "structure_after_r2SCAN": {"cell_angstrom": [10.5, 10.5, 29.0], "elements": "Si O O O O O Si Si Si O O Si O O O O Si O Si O O Si Si O O O Si O O Si O O Si Si O Si O Si O O Si Si Si O O O O O Si O O O O O O O O O Si O O O Si O Si O Si O O O Si O Hf Hf Hf O O O O O O O O O O O O Hf Hf Hf O O Hf Hf Hf O Hf Hf O Hf Hf O O O O O Hf O O O Hf Hf O Hf O O O Hf O Hf O O O O O O O O Hf O O O O O O Hf Hf Hf O Hf O O O O O O Yb O O Yb O Sr O Yb O Yb Yb O Yb O O Sr O", "tags": "1110001011101001010110000001010001111000110010010101001010110110100101012222112221122111111211222121212111221111211122122111122222122121222111221111111111111111111", "positions_angstrom": [[7.674, 8.617, 11.047], [1.119, 3.339, 11.78], [5.06, 0.673, 10.356], [1.648, 9.165, 5.614], [3.771, 7.743, 5.237], [7.476, 1.032, 5.878], [4.358, 7.117, 16.149], [8.667, 5.42, 8.291], [4.06, 5.19, 12.497], [7.825, 10.273, 11.359], [6.46, 2.534, 15.247], [5.131, 8.196, 6.024], [8.281, 7.592, 12.124], [7.151, 5.95, 8.171], [3.136, 3.356, 7.18], [8.56, 8.287, 9.75], [9.757, 3.975, 6.268], [3.792, 9.173, 12.348], [4.71, 3.02, 7.152], [1.153, 7.955, 12.374], [1.833, 4.322, 9.316], [0.182, 9.459, 6.23], [2.316, 7.725, 5.933], [6.136, 0.165, 7.9], [9.752, 8.157, 5.893], [8.655, 4.036, 7.457], [6.038, 0.501, 6.34], [5.086, 6.286, 15.003], [9.465, 2.635, 5.463], [1.975, 4.377, 10.907], [4.958, 1.707, 6.214], [1.26, 6.576, 5.514], [10.224, 6.617, 6.078], [1.268, 6.373, 12.917], [3.586, 4.298, 11.218], [7.369, 2.206, 13.955], [6.728, 9.674, 13.86], [5.891, 5.716, 7.182], [1.317, 1.88, 8.481], [0.708, 3.971, 6.985], [5.883, 1.26, 9.153], [3.844, 2.48, 16.211], [0.189, 0.71, 8.64], [9.818, 6.382, 7.65], [8.526, 1.085, 14.248], [0.458, 9.828, 7.806], [9.933, 0.17, 5.515], [9.323, 9.149, 14.916], [9.016, 1.282, 6.231], [1.45, 7.008, 14.528], [6.062, 6.858, 6.008], [10.044, 0.526, 10.111], [9.345, 1.273, 7.852], [4.539, 5.926, 8.073], [3.668, 7.794, 9.889], [2.402, 7.455, 7.543], [8.95, 5.264, 9.885], [9.585, 5.311, 5.34], [8.605, 1.081, 10.705], [6.441, 1.93, 12.668], [4.741, 8.423, 7.594], [1.47, 5.899, 11.231], [7.976, 10.01, 14.794], [5.104, 2.772, 8.696], [4.428, 8.076, 11.292], [5.697, 9.625, 5.517], [1.774, 3.389, 8.05], [7.404, 1.723, 9.718], [5.662, 4.224, 6.582], [4.957, 2.336, 17.422], [3.788, 7.325, 8.35], [5.986, 8.565, 11.055], [5.177, 4.557, 22.745], [8.677, 9.809, 22.763], [6.926, 1.892, 21.648], [8.677, 0.777, 21.371], [3.595, 7.227, 19.572], [6.98, 9.923, 19.019], [6.928, 8.515, 23.132], [5.178, 3.304, 21.16], [8.68, 8.559, 21.178], [2.655, 5.318, 13.384], [1.68, 0.709, 17.897], [6.924, 5.704, 23.178], [6.923, 0.458, 23.184], [5.619, 4.864, 18.013], [8.43, 4.872, 18.466], [5.078, 8.734, 19.042], [4.759, 3.524, 19.126], [6.616, 0.948, 17.656], [6.9, 7.336, 19.523], [5.177, 0.776, 21.363], [8.605, 8.667, 19.048], [1.693, 2.632, 18.804], [5.176, 9.811, 22.76], [1.676, 0.778, 21.364], [1.676, 4.558, 22.75], [10.061, 3.563, 13.007], [5.179, 8.556, 21.176], [2.336, 8.756, 13.931], [8.675, 4.556, 22.748], [10.582, 3.532, 17.937], [3.426, 0.461, 23.181], [7.564, 10.377, 16.316], [5.016, 10.154, 17.452], [8.328, 2.23, 17.298], [3.428, 7.147, 21.657], [10.423, 3.265, 23.124], [3.472, 1.982, 19.605], [2.41, 3.013, 16.819], [7.059, 6.16, 17.805], [1.277, 9.449, 19.217], [10.43, 8.517, 23.134], [8.813, 3.02, 19.045], [10.571, 7.62, 19.552], [1.705, 8.428, 17.549], [8.677, 6.032, 21.365], [10.426, 1.895, 21.652], [7.528, 5.382, 15.947], [10.428, 7.148, 21.658], [3.428, 5.705, 23.178], [3.283, 9.671, 19.034], [10.73, 3.466, 14.842], [10.426, 1.847, 19.648], [2.913, 4.383, 18.986], [3.428, 3.265, 23.116], [1.672, 3.305, 21.166], [10.428, 0.46, 23.185], [3.427, 1.894, 21.646], [8.676, 3.305, 21.163], [5.396, 7.543, 17.336], [10.426, 5.705, 23.178], [1.678, 6.03, 21.364], [9.976, 9.819, 18.227], [1.677, 8.555, 21.176], [3.083, 10.074, 16.881], [1.677, 9.812, 22.759], [6.927, 7.147, 21.656], [6.925, 3.263, 23.117], [6.047, 4.534, 14.911], [6.843, 2.231, 19.446], [1.483, 9.853, 15.221], [5.178, 6.03, 21.36], [3.427, 8.517, 23.13], [8.056, 3.719, 13.688], [3.609, 1.038, 15.552], [2.085, 4.837, 15.546], [8.6, 7.55, 17.415], [3.696, 8.476, 15.465], [1.989, 6.294, 18.591], [10.961, 5.868, 16.672], [10.257, 0.996, 16.282], [4.141, 3.776, 15.268], [10.445, 7.973, 16.289], [8.992, 2.329, 11.653], [9.425, 4.45, 16.43], [5.645, 0.048, 12.313], [10.309, 5.555, 12.97], [9.831, 6.978, 10.872], [4.429, 6.687, 12.067], [3.166, 6.209, 16.764], [6.946, 3.855, 11.094], [5.457, 4.56, 12.97]]}, "run_times": ["melt and quench of 2 cells with the learned potential PET-MAD, 64 runs (163 atoms): 2,283 to 5,986 s each on 4 vCPUs (AMD EPYC, Intel Xeon).", "r²SCAN relaxation in VASP, 127 runs (163 atoms): 1,312 to 5,011 s each on 16 vCPUs (AMD EPYC, Intel Xeon).", "HSE06 single point in VASP, 4 runs (163 atoms): 970 to 1,998 s each on 16 vCPUs (AMD EPYC)."]}